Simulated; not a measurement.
{"material": "Ni(001) on Si₃N₄(10−10) (β-silicon nitride structure)", "family": "metal films on covalent crystals", "design": {"metal": "Ni(001)", "substrate": "Si3N4(10-10)"}, "interface": "Ni(001) on Si₃N₄(10−10) (β-silicon nitride structure)", "metal_structure": "fcc", "model": "A clean film on a clean face, at 0 K. It is strained to a common cell with at least six of its atoms to a layer, and never to a smaller one or a multiple of that, even where the two lattices match, so it usually meets the face at many different sites. The work of adhesion is the work to part them, or twice the metal's surface energy if that is less. The contact angle follows from it by the Young–Dupré equation.", "method": "r²SCAN+rVV10 with PAW at 450 eV, in the DFT code. The learned potential PET-MAD searched for the face's reconstruction and the film's placing, and DFT relaxed the lowest that it found, with the ceramic's lower half held and the film's outer layers rigid. There is no dipole correction. Each material's crystal and surface energy, and an insulator's band edges, were calculated once beforehand, and aren't among this design's timed runs.", "check_against_measurements": {"summary": "This method failed its check. The work of adhesion was compared with published wetting, mostly read at second hand. Nearly all is of liquid drops, whose works were divided by 0.78, the median ratio of the liquids' measured tensions to the calculated surface energies. On 27 pairs, changes were 0.65 J/m² off, where 0.45 was allowed and predicting none gives 0.61, and the values were 0.7 J/m² too high on average, perhaps because the measured faces were oxidised. Changes of metal on one crystal were 0.44 off, against 0.70, and changes of crystal 0.92, against 0.36. The angle was not scored, and the height and the barrier are unchecked. Only six of the listed crystals were compared, and no film of Sb, Bi or a compound.", "properties": {}}, "warnings": ["The pair was screened for reactions by a potential with no spin, which can miss this metal's."], "work_of_adhesion_J_per_m2": 2.97, "work_to_part_J_per_m2": 2.97, "work_to_part_before_sides_relax_J_per_m2": 4.15, "work_to_part_by_PET_MAD_J_per_m2": 2.64, "given_back_as_sides_relax_J_per_m2": {"film": 0.24, "ceramic": 0.95}, "contact_angle_degrees": 89, "metal_surface_energy_J_per_m2": 2.91, "ceramic_surface_energy_mean_of_both_faces_J_per_m2": 2.86, "first_layer_above_highest_ceramic_atom_angstrom": 1.65, "first_layer_to_nearest_ceramic_atom": {"Ni–Si": {"least_angstrom": 2.25, "mean_angstrom": 2.58, "film_atoms": 11, "film_atoms_near_the_least": 6, "near_means_within_angstrom": 0.35}, "Ni–N": {"least_angstrom": 1.86, "mean_angstrom": 2.35, "film_atoms": 11, "film_atoms_near_the_least": 7, "near_means_within_angstrom": 0.35}}, "in_the_top_angstrom_of_a_cell_of_the_bare_face": "3 N and 3 Si", "area_angstrom2": 66.2, "film_principal_strains": [0.0641, -0.0591], "angle_as_laid_between_film_shortest_in_plane_bond_and_face_shortest_repeat_degrees": 36.8, "k_mesh": [4, 3, 1], "electron_barrier_with_HSE06_edges_eV": 3.68, "ceramic_HSE06_gap_on_its_mesh_eV": 5.77, "barrier_range_over_the_middle_atoms_eV": 0.91, "barrier_definition": "The bulk's HSE06 conduction edge, lined up on the electrostatic potential at the slab's middle atoms, less the slab's r²SCAN+rVV10 Fermi level. The range is the span of those atoms' line-ups. That span is between single sites of a thin, relaxed slab, and isn't the mean's error. In 173 test designs the innermost atoms alone moved the mean by at most about 0.25 eV.", "bulk_HSE06_and_r2SCAN_edges_seconds_on_16_CPUs": 40, "structure_relaxed_by_PET_MAD": {"cell_angstrom": [[-7.595, 2.904, 0.0], [0.0, -8.712, 0.0], [0.0, 0.0, 29.411]], "elements": ["Si", "Si", "Si", "N", "N", "N", "N", "N", "N", "N", "N", "N", "Si", "Si", "Si", "Si", "Si", "Si", "N", "N", "N", "N", "N", "N", "Si", "Si", "Si", "Si", "Si", "Si", "N", "N", "N", "N", "N", "N", "N", "N", "N", "Si", "Si", "Si", "Si", "Si", "Si", "N", "N", "N", "N", "N", "N", "N", "N", "N", "Si", "Si", "Si", "Si", "Si", "Si", "N", "N", "N", "N", "N", "N", "Si", "Si", "Si", "Si", "Si", "Si", "N", "N", "N", "N", "N", "N", "N", "N", "N", "Si", "Si", "Si", "Ni", "Ni", "Ni", "Ni", "Ni", "Ni", "Ni", "Ni", "Ni", "Ni", "Ni", "Ni", "Ni", "Ni", "Ni", "Ni", "Ni", "Ni", "Ni", "Ni", "Ni", "Ni", "Ni", "Ni", "Ni", "Ni", "Ni", "Ni", "Ni", "Ni", "Ni", "Ni", "Ni", "Ni", "Ni", "Ni", "Ni", "Ni", "Ni", "Ni", "Ni", "Ni", "Ni", "Ni"], "positions_angstrom": [[-6.897, -5.082, 6.013], [-6.897, -2.178, 6.013], [-6.897, 0.726, 6.013], [-3.353, -3.631, 5.623], [-3.353, -0.727, 5.623], [-3.353, -6.535, 5.623], [-6.223, -3.63, 5.5], [-6.223, -0.726, 5.5], [-6.223, 2.178, 5.5], [-0.947, -5.082, 6.26], [-0.947, -2.178, 6.26], [-0.947, -7.986, 6.26], [-1.952, -3.63, 6.452], [-1.952, -0.726, 6.452], [-1.952, -6.534, 6.452], [-4.714, -3.63, 6.474], [-4.714, -0.726, 6.474], [-4.714, -6.534, 6.474], [-5.263, -5.082, 7.446], [-5.263, -2.178, 7.446], [-5.263, 0.726, 7.446], [-2.349, -3.63, 8.165], [-2.349, -0.726, 8.165], [-2.349, -6.534, 8.165], [-2.426, -5.082, 9.063], [-2.426, -2.178, 9.063], [-2.426, 0.726, 9.063], [-5.419, -5.082, 9.233], [-5.419, -2.178, 9.233], [-5.419, 0.726, 9.233], [-6.279, -3.63, 9.655], [-6.279, -0.726, 9.655], [-6.279, 2.178, 9.655], [-1.037, -5.082, 10.09], [-1.037, -2.178, 10.09], [-1.037, -7.986, 10.09], [-3.875, -5.082, 10.01], [-3.875, -2.178, 10.01], [-3.875, 0.726, 10.01], [-0.212, -3.63, 10.495], [-0.212, -0.726, 10.495], [-0.212, -6.534, 10.495], [-3.637, -5.083, 11.732], [-3.638, -2.179, 11.733], [-3.631, 0.724, 11.731], [-7.611, -0.722, 12.221], [-7.609, 2.173, 12.214], [-7.614, -3.624, 12.208], [-2.82, -3.632, 12.232], [-2.815, -0.729, 12.223], [-2.818, -6.532, 12.234], [-5.216, -5.084, 12.417], [-5.212, -2.17, 12.426], [-5.208, 0.72, 12.414], [-6.035, -3.626, 12.876], [-6.032, -0.719, 12.906], [-6.028, 2.168, 12.882], [-1.408, -3.632, 13.265], [-1.407, -0.736, 13.253], [-1.402, -6.53, 13.26], [-1.426, -5.078, 14.24], [-1.455, -2.182, 14.235], [-1.436, -7.993, 14.206], [-6.217, -3.621, 14.575], [-6.19, -0.705, 14.624], [-6.169, 2.157, 14.59], [-6.154, -5.08, 15.499], [-6.172, -2.184, 15.549], [-6.225, 0.74, 15.59], [-1.385, -5.075, 15.996], [-1.471, -2.184, 15.987], [-1.405, -8.011, 15.944], [-2.259, -3.65, 16.557], [-2.305, -0.706, 16.479], [-2.212, -6.554, 16.475], [-4.617, -5.055, 16.276], [-4.621, -2.183, 16.305], [-4.72, 0.768, 16.522], [0.157, -5.102, 16.669], [0.069, -2.172, 16.661], [0.151, -8.04, 16.58], [-3.965, -3.634, 17.053], [-3.983, -0.744, 17.022], [-3.886, -6.456, 16.932], [-6.122, -9.408, 18.811], [-7.514, -2.522, 18.545], [-5.51, -4.01, 18.856], [-7.422, -5.377, 18.414], [-7.814, -7.743, 18.517], [-9.662, -9.418, 18.613], [-9.389, -3.981, 18.481], [-9.851, -6.381, 18.529], [-4.1, -10.832, 18.872], [-11.179, -2.583, 18.921], [-4.546, -7.708, 18.674], [-4.418, -9.176, 20.519], [-5.878, -11.013, 20.498], [-3.762, -3.848, 20.528], [-5.252, -5.725, 20.47], [-6.477, -7.607, 20.434], [-7.924, -9.408, 20.394], [-7.336, -4.087, 20.42], [-8.519, -6.027, 20.439], [-9.9, -7.848, 20.457], [-9.28, -2.529, 20.423], [-10.615, -4.444, 20.471], [-6.181, -9.293, 22.178], [-7.562, -2.429, 22.178], [-5.491, -4.013, 22.178], [-6.872, -5.861, 22.178], [-8.252, -7.709, 22.178], [-9.633, -9.557, 22.178], [-8.943, -4.277, 22.178], [-10.324, -6.125, 22.178], [-4.11, -10.877, 22.178], [-11.014, -2.693, 22.178], [-4.8, -7.445, 22.178], [-4.455, -9.161, 23.911], [-5.836, -11.009, 23.911], [-3.764, -3.881, 23.911], [-5.145, -5.729, 23.911], [-6.526, -7.577, 23.911], [-7.907, -9.425, 23.911], [-7.217, -4.145, 23.911], [-8.598, -5.993, 23.911], [-9.978, -7.841, 23.911], [-9.288, -2.561, 23.911], [-10.669, -4.409, 23.911]]}, "structure_relaxed_by_DFT": {"cell_angstrom": [[-7.595, 2.904, 0.0], [0.0, -8.712, 0.0], [0.0, 0.0, 29.411]], "elements": ["Si", "Si", "Si", "N", "N", "N", "N", "N", "N", "N", "N", "N", "Si", "Si", "Si", "Si", "Si", "Si", "N", "N", "N", "N", "N", "N", "Si", "Si", "Si", "Si", "Si", "Si", "N", "N", "N", "N", "N", "N", "N", "N", "N", "Si", "Si", "Si", "Si", "Si", "Si", "N", "N", "N", "N", "N", "N", "N", "N", "N", "Si", "Si", "Si", "Si", "Si", "Si", "N", "N", "N", "N", "N", "N", "Si", "Si", "Si", "Si", "Si", "Si", "N", "N", "N", "N", "N", "N", "N", "N", "N", "Si", "Si", "Si", "Ni", "Ni", "Ni", "Ni", "Ni", "Ni", "Ni", "Ni", "Ni", "Ni", "Ni", "Ni", "Ni", "Ni", "Ni", "Ni", "Ni", "Ni", "Ni", "Ni", "Ni", "Ni", "Ni", "Ni", "Ni", "Ni", "Ni", "Ni", "Ni", "Ni", "Ni", "Ni", "Ni", "Ni", "Ni", "Ni", "Ni", "Ni", "Ni", "Ni", "Ni", "Ni", "Ni", "Ni"], "positions_angstrom": [[-6.897, -5.082, 6.013], [-6.897, -2.178, 6.013], [-6.897, 0.726, 6.013], [-3.353, -3.631, 5.623], [-3.353, -0.727, 5.623], [-3.353, -6.535, 5.623], [-6.223, -3.63, 5.5], [-6.223, -0.726, 5.5], [-6.223, 2.178, 5.5], [-0.947, -5.082, 6.26], [-0.947, -2.178, 6.26], [-0.947, -7.986, 6.26], [-1.952, -3.63, 6.452], [-1.952, -0.726, 6.452], [-1.952, -6.534, 6.452], [-4.714, -3.63, 6.474], [-4.714, -0.726, 6.474], [-4.714, -6.534, 6.474], [-5.263, -5.082, 7.446], [-5.263, -2.178, 7.446], [-5.263, 0.726, 7.446], [-2.349, -3.63, 8.165], [-2.349, -0.726, 8.165], [-2.349, -6.534, 8.165], [-2.426, -5.082, 9.063], [-2.426, -2.178, 9.063], [-2.426, 0.726, 9.063], [-5.419, -5.082, 9.233], [-5.419, -2.178, 9.233], [-5.419, 0.726, 9.233], [-6.279, -3.63, 9.655], [-6.279, -0.726, 9.655], [-6.279, 2.178, 9.655], [-1.037, -5.082, 10.09], [-1.037, -2.178, 10.09], [-1.037, -7.986, 10.09], [-3.875, -5.082, 10.01], [-3.875, -2.178, 10.01], [-3.875, 0.726, 10.01], [-0.212, -3.63, 10.495], [-0.212, -0.726, 10.495], [-0.212, -6.534, 10.495], [-3.635, -5.081, 11.731], [-3.637, -2.177, 11.732], [-3.63, 0.726, 11.729], [-7.613, -0.723, 12.219], [-7.609, 2.17, 12.212], [-7.614, -3.626, 12.205], [-2.817, -3.63, 12.227], [-2.813, -0.728, 12.219], [-2.815, -6.531, 12.228], [-5.218, -5.082, 12.403], [-5.216, -2.168, 12.412], [-5.211, 0.723, 12.398], [-6.034, -3.624, 12.868], [-6.033, -0.716, 12.897], [-6.026, 2.17, 12.878], [-1.409, -3.629, 13.261], [-1.407, -0.735, 13.248], [-1.401, -6.528, 13.255], [-1.435, -5.076, 14.232], [-1.458, -2.18, 14.231], [-1.44, -7.993, 14.195], [-6.229, -3.621, 14.56], [-6.2, -0.696, 14.608], [-6.17, 2.157, 14.582], [-6.152, -5.077, 15.487], [-6.18, -2.178, 15.527], [-6.227, 0.743, 15.588], [-1.388, -5.073, 15.987], [-1.462, -2.184, 15.985], [-1.407, -8.008, 15.931], [-2.257, -3.647, 16.557], [-2.296, -0.705, 16.474], [-2.209, -6.554, 16.46], [-4.607, -5.049, 16.245], [-4.61, -2.178, 16.237], [-4.71, 0.768, 16.507], [0.159, -5.099, 16.656], [0.077, -2.175, 16.669], [0.153, -8.043, 16.572], [-3.974, -3.616, 17.027], [-3.978, -0.757, 16.999], [-3.881, -6.445, 16.938], [-6.093, -9.382, 18.836], [-7.468, -2.533, 18.555], [-5.478, -4.002, 18.885], [-7.372, -5.382, 18.415], [-7.852, -7.729, 18.561], [-9.686, -9.442, 18.641], [-9.345, -3.996, 18.506], [-9.88, -6.35, 18.556], [-4.078, -10.836, 18.892], [-11.16, -2.615, 18.972], [-4.482, -7.736, 18.677], [-4.409, -9.182, 20.54], [-5.872, -11.008, 20.513], [-3.745, -3.854, 20.546], [-5.252, -5.714, 20.489], [-6.447, -7.61, 20.459], [-7.905, -9.415, 20.391], [-7.315, -4.093, 20.434], [-8.491, -6.045, 20.458], [-9.88, -7.857, 20.482], [-9.258, -2.537, 20.453], [-10.598, -4.453, 20.498], [-6.162, -9.297, 22.218], [-7.543, -2.433, 22.218], [-5.471, -4.017, 22.218], [-6.852, -5.865, 22.218], [-8.233, -7.713, 22.218], [-9.614, -9.561, 22.218], [-8.924, -4.281, 22.218], [-10.304, -6.129, 22.218], [-4.09, -10.881, 22.218], [-10.995, -2.697, 22.218], [-4.781, -7.449, 22.218], [-4.435, -9.165, 23.952], [-5.816, -11.013, 23.952], [-3.745, -3.885, 23.952], [-5.126, -5.733, 23.952], [-6.507, -7.581, 23.952], [-7.888, -9.429, 23.952], [-7.197, -4.149, 23.952], [-8.578, -5.997, 23.952], [-9.959, -7.845, 23.952], [-9.269, -2.564, 23.952], [-10.65, -4.413, 23.952]]}, "notes_on_the_results": {"warnings": ["The ceramic's top, from which the height is taken, is at its highest Si, and 0.32 Å above the bare face's. Of the atoms in its outer 1 Å, 6 of 9 Si have risen by 0.13 to 0.89 Å, 3 of 9 N have risen by 0.36 to 0.57 Å, 3 of 9 Si have sunk by 0.13 to 0.28 Å and 3 of 9 N have sunk by 0.20 to 0.47 Å. The rest have kept their heights within 0.1 Å.", "Relaxed from where they part, the two sides would give 3.04 J/m². The work to part is less, since a side lies lower when it's relaxed as it was first made."]}, "run_times": ["search of a film's placings with PET-MAD (128 atoms): 132 s on 16 vCPUs (AMD EPYC).", "r²SCAN+rVV10 relaxation of a slab (128 atoms): 800 s on 60 vCPUs (Intel Xeon).", "r²SCAN+rVV10 relaxation of a slab, 4 runs (44 to 84 atoms): 124 to 1,188 s each on 16 vCPUs (AMD EPYC).", "r²SCAN+rVV10 levels of a slab (128 atoms): 147 s on 60 vCPUs (AMD EPYC)."]}